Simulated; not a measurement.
{"formula": "MgCo2SbO6", "space_group": "R3", "property": "magnetic ground state among collinear orders", "method": {"name": "r²SCAN+U (U = 2.3 eV on Co)", "program": "dft", "known_error": "On oxides and halides with a U in our tests, it told rightly whether a magnet has a net moment or is an antiferromagnet in 158 of 184, missed measured ordered moments by 0.3 μB on average, and gave an order to 10 of 11 that really have none. Its competing phases and elements may have used one too. Put on one zero, their energies agreed within 0.13 meV per atom in nine of ten, but about one magnetic run in fifty ended in another state."}, "notes": ["The moments are spins alone, and a site's is that within a sphere whose radius is about 0.4 of its atom's shortest bond.", "A label such as Co1 counts that element's sites, in the structure's order.", "The values with spin–orbit coupling rest on a further run, with no atom moved and the spins started along c. All the others leave it out.", "In our tests on oxides, the gap in r²SCAN with a U missed measured ones by 0.5 eV on average, and was about as often too wide as too narrow."], "caution": "Some of these results are doubtful; see the notes after them.", "structure": {"cell": {"a": 5.066, "c": 13.924}, "sites": [["Mg", "3a", 0, 0, 0], ["Co", "3a", 0, 0, 0.2], ["Co", "3a", 0, 0, 0.7202], ["Sb", "3a", 0, 0, 0.5146], ["O", "9b", 0.0148, 0.305, 0.1126], ["O", "9b", 0.0342, 0.6883, 0.2702]], "relaxed_in": "r²SCAN+U (U = 2.3 eV on Co)", "starting_structure": "a calculated one from the Alexandria database"}, "values": {"magnetic_order": "ferromagnetic", "kind_of_order_is_decided_in_this_method": true, "net_moment_μB_per_formula_unit": 3.0, "magnetisation_T": 0.34, "site_moments_μB": {"Co1": 0.04, "Co2": 2.56, "O2": 0.03}, "with_spin_orbit": {"sizes_of_spin_moments_μB": {"Co": {"from": 0.04, "to": 2.55}}, "net_spin_moment_μB_per_formula_unit": 3.0}, "without_it_on_the_same_k_points": {"sizes_of_spin_moments_μB": {"Co": {"from": 0.04, "to": 2.56}}, "net_spin_moment_μB_per_formula_unit": 3.0}, "list_of_orders": [{"order": "parallel spins", "energy_meV_per_magnetic_atom": 0}, {"order": "spins opposed in 1/3 of the Co2–Co2 pairs at 5.07 Å and 1/6 at 5.49 Å", "energy_meV_per_magnetic_atom": 3.5}, {"order": "spins opposed in 2/3 of the Co2–Co2 pairs at 5.07 Å and 2/3 at 5.49 Å", "energy_meV_per_magnetic_atom": 5.6}, {"order": "spins opposed in 2/3 of the Co2–Co2 pairs at 5.07 Å and 1/3 at 5.49 Å", "energy_meV_per_magnetic_atom": 8.6}]}, "ground_state": {"method": "r²SCAN+U", "program": "dft", "energy_above_hull_meV_per_atom": 33}, "notes_on_the_results": {"notes": ["By their coarse meshes of k-points, the list's energies can be several meV off.", "This is the lowest state found from 11 collinear starts. The list's distances and energies, per magnetic atom, are from rougher runs with fewer k-points, on the structure relaxed from parallel spins. With the full k-points, and relaxed only where that promised a gain, the best other state of short period (spins opposed in 2/3 of the pairs at 5.07 Å and 2/3 at 5.49 Å) lies 5.6 meV per magnetic atom higher. An order that turns over less often, as with two layers up and two down, or unevenly, as with one spin in four, lies closer to parallel spins, at +3.5 meV per magnetic atom with the full k-points, but isn't counted as the best other state. The list leaves out further states, from +16.2 up. The atoms that count as magnetic here are half of the Co.", "The electrons with a U may settle in several states, and this is the lowest that a search found in this cell. A run that starts from free atoms' orbitals, with high parallel spins, ends instead in another insulating state. That lies 98 meV per atom above the lowest state that a search of the orbitals finds, with both on a starting guess that a learned potential had relaxed and DFT hadn't."]}}